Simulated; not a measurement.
{"formula": "Si", "space_group": "Fd-3m", "property": "point defect", "of": {"defect": "Cl on Si's site"}, "method": {"name": "DD-RSH-CAM supercell at one k-point, with the atoms relaxed from where r²SCAN left them after a search in PBEsol, and corrected for its size, with r²SCAN's changes of energy in a larger supercell of 128 atoms", "program": "VASP 6.6.1, with our DFT code for the band gap and the permittivities, our DFT code for the step to the valence-band top, and pydefect 0.10.1 for the correction", "known_error": "This sort of defect wasn't checked systematically, but donors' levels deeper than 0.1 eV were 0.4 eV from measured ones on average, and anion vacancies' 0.2 eV; those tests had no larger supercell and no relaxation in the hybrid. This method failed a later check on impurities in Si. It missed 2 of 9 measured levels, and we allowed at most a fifth. With each missed one put at a band edge, it was off by 11% of the gap on average, and a guess of mid-gap by 25%. That leaves out 24 more, which it hadn't settled or hadn't been run for. Any check of this hybrid's levels against measurement, here or in the notes, used r²SCAN's step from the supercell's highest filled level to the valence-band top. None was repeated with the hybrid's own step, which is used here. That step is calculated in our DFT code, and is taken to be the same in VASP."}, "notes": ["Only the nearest neighbours are listed, so longer bonds may be left out."], "caution": "Some of these results are doubtful; see the notes after them.", "structure": {"origin_choice": 2, "cell": {"a": 5.444}, "sites": [["Si", "8a", 0.125, 0.125, 0.125]], "relaxed_in": "r²SCAN", "starting_structure": "a measured one from the Crystallography Open Database"}, "values": {"host_band_gap_eV": 1.08, "stable_charges": [2, 1, 0], "transition_levels": [{"charges": "+2/+1", "above_valence_band_eV": 0.16, "below_conduction_band_eV": 0.92}, {"charges": "+1/0", "above_valence_band_eV": 0.76, "below_conduction_band_eV": 0.32}]}, "ground_state": {"method": "r²SCAN", "program": "our DFT code", "energy_above_hull_meV_per_atom": 0, "magnetic_order": "none"}, "notes_on_the_results": {"notes": ["Charges from +3 to −3 were calculated, in a supercell of 54 atoms whose images lie 11.5 Å apart. There, at one mean-value k-point, away from Γ, VASP relaxed 27 defect structures with PBEsol, and then, with r²SCAN, the best at each charge that the defect held. A relaxation stops, often at its first step in the second functional, once it is predicted to gain under 4 meV more in the first or 8 meV in the second, and that gain is counted. One that runs out of steps may have up to 50 meV left. The size correction (after Kumagai and Oba) uses a static permittivity of 11.7.", "VASP then relaxed the perfect cell and seven of the defect's structures in DD-RSH-CAM, on the same lattice. The perfect cell's atoms hardly moved. The valence-band top is the perfect cell's highest level, moved by DD-RSH-CAM's own step from its k-point to the true top, and the gap of 1.1 eV is DD-RSH-CAM's by our DFT code. The step from the perfect cell's highest filled level to the valence-band top is 0.21 eV, by two DD-RSH-CAM runs in our DFT code on r²SCAN's structures: the perfect supercell at its one k-point, and the crystal's own cell on a k-mesh. Having only one k-point shifts that level, usually downwards through the exact exchange, and counting the step from it cancels that error. DD-RSH-CAM's share of exact exchange falls from 100% at short range to 8% at long range, which is the inverse of the crystal's electronic permittivity, and is half way between at 0.4 Å.", "With r²SCAN, VASP also relaxed the states that are stable or nearly so in a larger supercell, of 128 atoms whose images lie 15.4 Å apart, and corrected them likewise. That changed their energies by +0.09 eV at +2, +0.15 eV at +1, +0.11 eV at 0, +0.29 eV at −1 and +0.23 eV at −2. DD-RSH-CAM wasn't run in that cell, and its energies at those charges are given the same changes.", "As the Fermi level rises through the gap, the defect's charge goes from +2 to +1, then 0. (+2/+1) lies 0.16 eV above the valence-band top and 0.92 eV below the conduction-band bottom. (+1/0) lies 0.76 eV above the valence-band top and 0.32 eV below the conduction-band bottom. No negative state was found to be stable in the gap (though the crossing (0/−1) lies only 0.04 eV inside the conduction band).", "Counting from the valence-band top, the study from r²SCAN's energies, in HSE06's gap of 1.1 eV, has (+2/+1) at 0.21 eV; (+1/0) at 0.77 eV. That puts (+2/+1) 0.93 eV and (+1/0) 0.37 eV below HSE06's conduction-band bottom.", "At a charge of +2, with one unpaired electron and 56% of the atoms' spin on two Si, it has 2 Si at 2.36 to 2.49 Å, where Si had 4 Si at 2.36 Å (of which 2 Si are now 2.89 to 2.92 Å away), and lies 0.3 Å off the site. At a charge of +1, it has 4 Si at 2.29 to 2.80 Å, where Si had 4 Si at 2.36 Å, and lies 0.3 Å off the site. At a charge of 0, with one unpaired electron and 52% of the atoms' spin on two Si, it has 2 Si at 2.33 Å, where Si had 4 Si at 2.36 Å (of which 2 Si are now 2.94 to 2.98 Å away), and lies 0.6 Å off the site.", "At a charge of −1 it can rearrange, but the best such structure that was found misses being stable by 0.04 eV where it comes nearest: it has 2 Si at 2.29 Å, where Si had 4 Si at 2.36 Å (of which 2 Si are now 3.00 Å away), and lies 1.3 Å off the site.", "The defect's own relaxation in DD-RSH-CAM gained 0.01 eV at +3, 0.00 eV at +2, 0.00 eV at +1, 0.02 eV at 0, 0.01 eV at −1, 0.01 eV at −2 and 0.01 eV at −3.", "No figures are given for its capture of a hole at a charge of 0, since the runs don't settle how much energy the atoms then give to phonons.", "That near the valence-band top, and at so high a charge, (+2/+1) may not lie in the gap at all, given the error of the correction for the cell's size.", "The functionals r²SCAN, HSE06 and DD-RSH-CAM agree that this defect can turn positive (a donor level), and that it is stable at a charge of +2, +1 and 0. A level counts here however deep it is, and needn't dope the crystal. Of the levels that can be compared, (+2/+1) differs most: r²SCAN, HSE06 and DD-RSH-CAM put it 18%, 19% and 15% of the way up their gaps, and differ by 4% of the gap. These results aren't independent: each hybrid starts from r²SCAN's structures and spins and tries no other charge, and r²SCAN takes HSE06's band edges.", "The remaining notes are on the crystal's structure and ground state.", "At its size, the gap in r²SCAN is typically 20 to 40% too narrow, by our tests, and can be under half the real one."]}, "run_times": {"this_property": ["Our DFT code, r²SCAN DFPT permittivity and Born charges with their ground state (2 atoms, 7×7×7 k-mesh, 12×12×12 k-mesh for the density and further k-points of its own for the field's response): 10 s on 4 vCPUs (Intel Xeon).", "Our DFT code, RPA@r²SCAN dielectric matrix at one q-point with its ground state (2 atoms, 2×2×2 k-mesh, 362 empty bands, 150 eV screening cutoff): 2 s on 4 vCPUs (Intel Xeon).", "Our DFT code, DD-RSH-CAM single point (2 atoms, 7×7×7 k-mesh): 3 s on 16 vCPUs (Intel Xeon).", "Our DFT code, DD-RSH-CAM's screened stand-in single point with band energies (2 atoms, 7×7×7 k-mesh, bands at 3 k-points): 5 s on 16 vCPUs (Intel Xeon).", "Our DFT code, r²SCAN single point (2 atoms, 6×6×6 k-mesh): 5 s on 4 vCPUs (Intel Xeon).", "Our DFT code, HSE06 single point with band energies (2 atoms, 7×7×7 k-mesh, bands at 3 k-points): 4 s on 16 vCPUs (Intel Xeon).", "Our DFT code, r²SCAN single point with band energies (2 atoms, 432 k-points, bands at 4 k-points): 5 s on 4 vCPUs (Intel Xeon).", "Our DFT code, r²SCAN DFPT Γ-point phonons, permittivity and Born charges with their ground state (2 atoms, 7×7×7 k-mesh, 12×12×12 k-mesh for the density and further k-points of its own for the field's response): 14 s on 4 vCPUs (Intel Xeon).", "pydefect, finite-size charge corrections, 43 runs: 1 to 3 s each on 4 vCPUs, summing to 89 s.", "Our DFT code, DD-RSH-CAM single point of the perfect supercell for the step to the valence-band top (54 atoms, 1 k-point): 14 s on 16 vCPUs (Intel Xeon).", "Our DFT code, DD-RSH-CAM single point with band edges for the step to the valence-band top (2 atoms, 576 k-points): 33 s on 16 vCPUs (Intel Xeon).", "Its runs, timed or not, include those on the perfect crystal, and the semilocal search for the defect's structures."]}}